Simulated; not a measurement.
{"formula": "BaAl2TeO6", "space_group": "C2/c", "property": "lattice thermal conductivity", "of": {"temperature_K": 300}, "method": {"name": "the phonons' Boltzmann equation with three-phonon, four-phonon and isotope scattering, and wave-like tunnelling between branches, on forces from r²SCAN", "program": "The DFT code, phono3py 4.13 and FourPhonon 1.3, with our own scripts for the force constants", "known_error": "In our test of r²SCAN near 300 K on 44 crystals that are bonded in three dimensions, it lay typically 13% above single crystals' measured values and 50% above polycrystals', and one in ten was off by a factor of 2."}, "notes": ["The crystal is taken as perfectly ordered, and any mixing of its elements on one kind of site, as in a solid solution, would usually lower the conductivity, and greatly if their masses differ widely.", "The conductivity is a mean over directions, for the perfect lattice as it is at 0 K, whether or not that survives to this temperature.", "The force constants were fitted to the forces in 70 randomly displaced supercells, with Born charges found by perturbation theory with r²SCAN.", "The strongest bonds set the cubic forces' share, which says little of a loosely held atom.", "The carriers' medians are weighted by the heat that each mode carries, and that of the free path needn't be the product of the other two. These medians follow whichever modes still carry the heat, so more scattering can raise them.", "Branches are counted from the lowest at each wavevector.", "The phonons' mesh has 350 wavevectors, and a listed mode's share of the heat is that of all its equivalent wavevectors together. The modes nearest Γ also stand for the longer waves that the mesh misses, so their shares, and those of the lowest frequencies, depend on the mesh. The four-phonon rates are sampled at random, so the lifetime and share of a mode that is scattered mostly that way can be far off.", "Tunnelling between branches is in the conductivity, and is left out of the shares of the heat and of the medians.", "Wavevectors q are in the reciprocal axes of the conventional cell.", "The values leave out spin–orbit coupling.", "The remaining notes are on the crystal's structure and ground state.", "The gap in r²SCAN is typically 20 to 30% too narrow, by our tests."], "structure": {"cell": {"a": 10.567, "b": 10.021, "c": 5.891, "beta": 106.76}, "sites": [["Ba", "4e", 0, 0.1487, 0.25], ["Al", "8f", 0.2286, 0.0913, 0.809], ["Te", "4e", 0, 0.6423, 0.25], ["O", "8f", 0.1098, 0.3489, 0.1002], ["O", "8f", 0.1168, 0.2276, 0.6886], ["O", "8f", 0.1898, 0.0115, 0.0504]], "relaxed_in": "r²SCAN", "starting_structure": "a calculated one from the Alexandria database"}, "values": {"conductivity_W_per_m_K": 3.7, "conductivity_by_axis_W_per_m_K": {"a": 3.9, "b": 2.9, "c": 4.0}, "principal_conductivities_W_per_m_K": [2.9, 3.8, 4.3], "isotopically_pure_conductivity_W_per_m_K": 3.7, "conductivity_in_100_nm_grains_W_per_m_K": 2.8, "conductivity_by_axis_within_one_100_nm_grain_W_per_m_K": {"a": 2.8, "b": 2.1, "c": 3.3}, "frequency_below_which_heat_is_carried_in_100_nm_grains_cm-1": {"50%": 66, "90%": 319}, "percent_of_heat_by_the_lowest_three_branches_in_100_nm_grains": 51, "lattice_thermal_diffusivity_mm2_per_s": 1.8, "isochoric_heat_capacity_MJ_per_m3_K": 2.05, "heat_carriers": {"median_free_path_nm": 19, "median_speed_km_per_s": 2.7, "median_lifetime_ps": 7.6, "percent_of_heat_capacity_that_carries_half_the_heat": 1.3}, "frequency_below_which_heat_is_carried_cm-1": {"50%": 53, "90%": 271}, "percent_of_heat_by_frequency_cm-1": {"0 to 50": 46, "50 to 100": 30, "100 to 150": 3, "150 to 200": 5, "200 to 250": 4, "250 to 300": 3, "300 to 350": 3, "350 to 400": 2, "over 400": 4}, "percent_of_heat_by_branch": {"1": 28, "2": 21, "3": 13, "4": 5, "5": 5, "6": 4, "7 to 60": 24}, "modes_that_carry_the_most_heat": [{"branch": 2, "at": "q = (1/5, 0, 0)", "equivalent_wavevectors": 2, "frequency_cm-1": 24, "speed_km_per_s": 3.6, "lifetime_ps": 56, "percent_of_heat": 2.8}, {"branch": 2, "at": "q = (1/5, 1/5, 0)", "equivalent_wavevectors": 4, "frequency_cm-1": 32, "speed_km_per_s": 3.3, "lifetime_ps": 34, "percent_of_heat": 2.6}, {"branch": 1, "at": "q = (1/5, 0, 0)", "equivalent_wavevectors": 2, "frequency_cm-1": 20, "speed_km_per_s": 3.0, "lifetime_ps": 68, "percent_of_heat": 2.4}, {"branch": 3, "at": "q = (0, 1/5, 0)", "equivalent_wavevectors": 2, "frequency_cm-1": 27, "speed_km_per_s": 3.9, "lifetime_ps": 38, "percent_of_heat": 2.2}, {"branch": 1, "at": "q = (0, 1/5, 1/7)", "equivalent_wavevectors": 4, "frequency_cm-1": 29, "speed_km_per_s": 2.8, "lifetime_ps": 36, "percent_of_heat": 2.2}, {"branch": 3, "at": "q = (1/5, 0, 0)", "equivalent_wavevectors": 2, "frequency_cm-1": 34, "speed_km_per_s": 5.2, "lifetime_ps": 22, "percent_of_heat": 2.2}, {"branch": 2, "at": "q = (0, 1/5, 0)", "equivalent_wavevectors": 2, "frequency_cm-1": 24, "speed_km_per_s": 3.6, "lifetime_ps": 37, "percent_of_heat": 1.9}, {"branch": 1, "at": "q = (2/5, 1/5, −1/7)", "equivalent_wavevectors": 4, "frequency_cm-1": 36, "speed_km_per_s": 3.6, "lifetime_ps": 22, "percent_of_heat": 1.7}], "heat_capacity_weighted_anharmonic_linewidth_percent_of_frequency": 2.0, "cubic_forces_at_classical_thermal_displacements_percent_of_harmonic": 16, "four_phonon_percent_of_heat_carrying_phonons_scattering": 16, "tunnelling_percent_of_conductivity": 9}, "ground_state": {"method": "r²SCAN", "program": "dft", "energy_above_hull_meV_per_atom": 96, "magnetic_order": "none"}, "notes_on_the_results": {"notes": ["The direction of the lowest principal value lies along b.", "The conductivity would be 20% higher without four-phonon scattering, and unchanged in the relaxation-time approximation.", "Our own correction for the longest sound waves, which phono3py's mesh samples poorly, gives 12% of the conductivity.", "The grains' walls are taken to scatter every phonon. The conductivity in grains includes 0.34 W/(m K) of tunnelling, which was calculated again with the walls' scattering added to the modes' widths. The values by axis within one grain include tunnelling.", "Tunnelling isn't calculated again for the mean values without four-phonon scattering and with one isotope of each element, but is held at 0.34 W/(m K).", "By the fitted force constants, the lowest optical mode at Γ is 42 cm⁻¹, with 52% of its kinetic energy on Ba, 20% on O, 15% on Al and 13% on Te; and the lowest mode of the waves that double the cell, at q = (1/2, 1/2, 0), is 28 cm⁻¹, with 50% of its kinetic energy on Ba, 22% on O, 19% on Te and 10% on Al. Under 40 cm⁻¹ the fit can be off by tens of cm⁻¹, and can hide a weak instability. A mode can be low because its atoms are heavy, so these shares needn't show which atom is held most loosely.", "A separate calculation of its harmonic spectrum, by frozen waves, found no imaginary mode at its own wavevectors."]}, "run_times": {"this_property": ["Drawing of randomly displaced supercells: 2 s on 4 vCPUs (AMD EPYC).", "r²SCAN single point, 68 runs: from 4 s (60 atoms, 6 k-points) to 32 s (100 atoms, 2×2×2 k-mesh) on 16 vCPUs, summing to 13 min.", "r²SCAN single point, 6 runs: from 19 s (60 atoms, 4 k-points) to 28 s (80 atoms, 2 k-points) on 4 vCPUs (Intel Xeon), summing to 2.4 min.", "r²SCAN DFPT permittivity and Born charges with their ground state (20 atoms, 36 k-points, further k-points of its own for the field's response): 12 s on 16 vCPUs (Intel Xeon).", "phono3py and FourPhonon, phonon Boltzmann transport with three-phonon scattering and randomly sampled four-phonon processes, after a fit of force constants to given forces (20 atoms, 350 three-phonon q-points): 5.2 min on 16 vCPUs (Intel Xeon).", "Together these used 5.1 vCPU-hours."]}}